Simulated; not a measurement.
{"formula": "BiO(IO3)", "space_group": "Pca2_1", "property": "point defect", "of": {"defect": "O vacancy", "site": ["O", "4a", 0.1177, 0.2189, 0.3859]}, "method": {"name": "r²SCAN+rVV10 supercell at one k-point, searched from several starting structures in PBEsol, corrected for its size, and set against HSE06's band edges", "program": "VASP 6.6.1, with our DFT code for the band edges and the permittivity, and pydefect 0.10.1 for the correction", "known_error": "Seven anion vacancies' levels were 0.6 eV from measured ones on average; formation energies were 0.5 eV off for Schottky and Frenkel pairs, nearly all in halides, and a like calculation of neutral oxygen vacancies was 0.8 eV off."}, "notes": ["In such a compound of Bi, HSE06's gap may be too wide as well as too narrow, and the levels' depths err with it. The edges' error also passes into the formation energies of charged states, and of those with a shallow or localised carrier.", "The remaining notes are on the crystal's structure and ground state.", "Without spin–orbit coupling, a wide gap in r²SCAN+rVV10 of an oxide of Bi is typically within about 10% of the measured edge of absorption.", "With spin–orbit coupling a gap in r²SCAN+rVV10 is usually too narrow, so it needn't be nearer the real one than the gap without."], "caution": "Some of these results are doubtful; see the notes after them.", "structure": {"cell": {"a": 5.621, "b": 11.016, "c": 5.702}, "sites": [["Bi", "4a", 0.016, 0.1102, 0], ["I", "4a", 0.0021, 0.368, 0.4776], ["O", "4a", 0.1177, 0.2189, 0.3859], ["O", "4a", 0.1531, 0.7017, 0.227], ["O", "4a", 0.2398, 0.001, 0.7359], ["O", "4a", 0.2418, 0.4315, 0.1342]], "relaxed_in": "r²SCAN+rVV10", "starting_structure": "a measured one from the Crystallography Open Database"}, "values": {"host_band_gap_eV": 3.54, "stable_charges": [2, 0], "further_charges_may_be_stable": true, "transition_levels": [{"charges": "+2/0", "above_valence_band_eV": 1.5, "below_conduction_band_eV": 2.04}], "formation_energy_with_fermi_level_at_valence_band_top_eV": {"+2": -1.54, "+1": 0.21, "0": 1.47}, "formation_energy_with_fermi_level_in_mid_gap_eV": 1.47, "growth_for_these_energies": {"chemical_potentials_from_elements_at_0_K_eV": {"O": -0.28}, "in_equilibrium_with": ["I₂ gas at 1000 K and 1 bar", "solid Bi₄O₇ from the Materials Project"]}}, "ground_state": {"method": "r²SCAN+rVV10", "program": "our DFT code", "energy_above_hull_meV_per_atom": 0, "magnetic_order": "none"}, "notes_on_the_results": {"notes": ["Charges from +2 to 0 were calculated, in a supercell of 96 atoms whose images lie 11.4 Å apart. There, at one mean-value k-point, away from Γ, VASP relaxed seven defect structures with PBEsol, and then, with r²SCAN+rVV10, the best at each charge that the defect held. A relaxation stops, often at its first step in the second functional, once it is predicted to gain under 4 meV more in the first or 8 meV in the second, and that gain is counted. One that runs out of steps may have up to 50 meV left. The size correction (after Kumagai and Oba) uses a static permittivity of 17 to 41 by axis. Of three sites it is on the one that is lowest at a charge of +2, by 0.00 and 0.13 eV in PBEsol. Its other charges were started only there, and on another site its levels may differ. Of the four sites that O has, only three were calculated.", "Aligned by the mean electrostatic potential, HSE06's valence-band top lies 0.53 eV below r²SCAN+rVV10's, and its conduction-band bottom 0.27 eV above r²SCAN+rVV10's, whose gap is 2.74 eV with the supercell's settings. These values leave out spin–orbit coupling, which narrows the ground state's gap by 0.23 eV. Unless it is said below, a deep level stays put while those edges move, so its depth changes by that edge's shift.", "The level (+2/0) takes more than one electron at once (negative U), and there the charge +1 lies 0.25 eV higher.", "At a charge of +2, its nearest I (at first 1.84 Å away) moves about 0.6 Å outwards. At a charge of 0, its nearest I (at first 1.84 Å away) moves about 0.25 Å inwards.", "By these energies the crystal can't form from I₂ and O₂ at 1000 K and 1 bar (−1.06 eV for I and −1.10 eV for O), so the growth that needs the least of those gases is taken, whether or not it is the best.", "At a charge of +2 the defect can capture an electron from the conduction-band bottom, which frees 1.80 eV. Its luminescence isn't settled, since with the atoms held the charge of +1 didn't stay on the defect, so these numbers are only for information. The atoms then move, by 9.6 amu^½ Å in mass-weighted distance, and give 1.80 eV to phonons, which is more than that, so it gives off no light. Of that relaxation, 0.07 eV is the correction for the cell's size, mostly for the ions' polarisation beyond it. The motion and its forces are only those within the cell. By the forces that set off that motion, the phonons' mean energy is 13 meV, and so the Huang–Rhys factor is 142. The two states' parabolas cross 0.00 eV up, which is the classical barrier to capture without light. Any error in HSE06's gap passes into these energies. This capture is at the level (+2/+1), 1.75 eV above the valence-band top and 1.80 eV below the conduction-band bottom. That isn't among the levels above, since the state at a charge of +1 misses being stable by 0.25 eV where it comes nearest. In that state, with one unpaired electron and 79% of the atoms' spin on one I and two O, its nearest I (at first 1.84 Å away) moves about 0.1 Å inwards.", "No run was made at a negative charge, since the search stops where PBEsol shows no level of the defect's own for more electrons, so such a state isn't ruled out.", "With the Fermi level less than 0.77 eV above the valence-band top its energy is below zero, so it would form until it had pushed the Fermi level back."]}, "run_times": {"this_property": ["Our DFT code, r²SCAN single point (24 atoms, 24 k-points): 15 s on 4 vCPUs (AMD EPYC).", "Our DFT code, r²SCAN single point (24 atoms, 120 k-points): 10 s on 16 vCPUs (AMD EPYC).", "Our DFT code, r²SCAN single point with band energies, 3 runs (24 atoms, 24 k-points): from 13 s (bands at 48 k-points) to 21 s (bands at 61 k-points) on 16 vCPUs, summing to 54 s.", "Our DFT code, HSE06 single point with band energies (24 atoms, 24 k-points, bands at 4 k-points): 2.8 min on 16 vCPUs (AMD EPYC).", "Our DFT code, r²SCAN single point with band energies (24 atoms, 75 k-points, bands at 4 k-points): 31 s on 4 vCPUs (AMD EPYC).", "Our DFT code, r²SCAN DFPT Γ-point phonons, permittivity and Born charges with their ground state (24 atoms, 24 k-points, further k-points of its own for the field's response): 1.8 min on 16 vCPUs (AMD EPYC).", "Our DFT code, r²SCAN DFPT Γ-point phonons with their ground state (24 atoms, 100 k-points): 3.3 min on 16 vCPUs (AMD EPYC).", "pydefect, finite-size charge corrections, 10 runs: 2 to 3 s each on 4 vCPUs, summing to 22 s.", "Its runs, timed or not, include those on the perfect crystal, and any on an element, but not those behind its hull of competing phases."]}}